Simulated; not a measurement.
{"formula": "BaIn2Te4", "space_group": "I4/m", "property": "relaxed structure and formation energy", "method": {"name": "r²SCAN+rVV10", "program": "dft"}, "notes": ["A learned potential took the relaxation's first steps, and DFT finished it. No distortion of lower symmetry was looked for, except any that an order of spins or orbitals brings, so the crystal may be unstable against one.", "The values with spin–orbit coupling rest on a further run, with no atom moved. All the others leave it out.", "The hull is built from a list of measured and predicted phases of these elements, in the same method. Most of those were relaxed by a learned potential and then loosely by DFT, which in a few left the potential's cell as it was.", "The formation energy is relative to bcc Ba, fcc In and trigonal Te.", "The gap in r²SCAN+rVV10 is typically 20 to 30% too narrow, by our tests.", "With spin–orbit coupling a gap in r²SCAN+rVV10 is usually too narrow, so it needn't be nearer the real one than the gap without."], "values": {"formation_energy_eV_per_atom": -0.87, "energy_above_hull_meV_per_atom": 89, "cohesive_energy_eV_per_atom": 3.38, "band_gap_eV": 1.22, "gap_is_direct": false, "least_direct_gap_eV": 1.9, "density_g_per_cm3": 5.53, "volume_Å3_per_atom": 37.66, "magnetic_order": "none", "formation_energy_with_spin_orbit_eV_per_atom": -0.865, "band_gap_with_spin_orbit_eV": 1.02, "least_direct_gap_with_spin_orbit_eV": 1.86, "dimensions_of_bonding": 3, "is_polar": false, "nearest_neighbours_Å": {"In–Te": 2.82, "Ba–Te": 3.52}, "neighbours": {"Ba": "4 Te at 3.52 Å [BaTe₄ square]", "In": "4 Te at 2.82 Å [InTe₄ tetrahedron, angles 104 to 112°]", "Te": "2 In at 2.82 Å (76° apart) and 1 Ba at 3.52 Å"}, "shortest_distances_of_other_pairs_Å": {"In–In": 3.46}, "lowest_mixture_of_other_formulas": [{"formula": "In2Te3", "space_group": "Cc", "share_of_atoms": 0.714, "formation_energy_eV_per_atom": -0.42, "structure_is_from": "our own calculations"}, {"formula": "BaTe", "space_group": "Fm-3m", "share_of_atoms": 0.286, "formation_energy_eV_per_atom": -2.114, "structure_is_from": "the Materials Project"}], "energy_above_that_mixture_meV_per_atom": 34}, "structure": {"cell": {"a": 8.726, "c": 6.925}, "sites": [["Ba", "2a", 0, 0, 0], ["In", "4d", 0, 0.5, 0.25], ["Te", "8h", 0.2042, 0.3481, 0]], "relaxed_in": "r²SCAN+rVV10", "before_relaxation": {"source": "a calculated one from the Alexandria database", "space_group": "I4/m", "cell": {"a": 8.889, "c": 7.058}, "sites": [["Ba", "2a", 0, 0, 0], ["In", "4d", 0, 0.5, 0.25], ["Te", "8h", 0.199, 0.3455, 0]]}}, "notes_on_the_results": {"notes": ["Through its 4 Te, Ba shares corners with 8 In. Through its 4 Te, In shares edges with 2 In, and corners with 4 Ba.", "The crystal lies 89 meV per atom above another structure of this formula, one from the Materials Project in space group Cccm. That structure has a formation energy of −0.959 eV per atom and 37.7 Å³ per atom, and is listed with 14 atoms in its primitive cell. On its own mesh of k-points, that structure's gap is 1.4 eV in r²SCAN+rVV10. The Materials Project or the COD lists a sample in that space group.", "No moments survive from a start with parallel spins.", "The band gap is indirect, from Γ to the zone-boundary point k = (1, 0, 0). The least direct gap lies at the zone-boundary point k = (1, 0, 0). Here k is in the reciprocal axes of the conventional cell."], "on_the_method": {"known_error": "On compounds with a large volume per atom in our tests, it missed measured formation enthalpies by 0.06 eV per atom and volumes by 1.7% on average. Its competing phases and elements may have used any of our builds. Put on one zero, their energies agreed within 0.13 meV per atom in nine of ten, but about one magnetic run in fifty ended in another state."}}, "run_times": {"relaxation_and_ground_state": ["The learned potential PET-MAD, first guess at the structure, which DFT may not use (7 atoms): 7 s on 4 vCPUs (AMD EPYC).", "r²SCAN+rVV10 single point, 2 runs (7 atoms): 7 s (3×3×3 k-mesh) and 11 s (32 k-points, spin-polarised) on 4 vCPUs (Intel Xeon).", "r²SCAN+rVV10 relaxation (7 atoms, 32 k-points, 6 steps): 18 s on 4 vCPUs (Intel Xeon).", "r²SCAN+rVV10 relaxation (7 atoms, 192 k-points, 4 steps): 7 s on 16 vCPUs (Intel Xeon).", "r²SCAN+rVV10 single point with band energies, 2 runs (7 atoms, 32 k-points): 6 s (bands at 6 k-points) and 12 s (bands at 43 k-points) on 4 vCPUs (Intel Xeon).", "r²SCAN+rVV10+SOC single point with band energies, 2 runs (7 atoms, 3×3×3 k-mesh): 6 s (bands at 10 k-points) and 7 s (with a search for the band edges over many further k-points) on 16 vCPUs (Intel Xeon).", "Together these used 9.4 vCPU-minutes."]}}